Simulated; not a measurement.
{"reaction": "[Te(OH)₆] + 2 H⁺ + 2 e⁻ ⇌ [TeO(OH)₂(H₂O)₂] + H₂O", "what": "Reduction of Te(VI) with only water's ligands, at a net charge of 0, to Te(IV), with a proton for each electron", "about": "An equilibrium in water at 25 °C and infinite dilution, of the sort that decides what wet etches, cleans and polishes dissolve and keep in solution. A complex here has one central atom, and is given in its lowest form found, with whatever number of bound waters that has. Ions and ligands are crossed to fill series, so many of these species would really precipitate, polymerise or react further, or form too slowly to be seen, and none of that is considered.", "series": ["Reduction of M(VI) with only water's ligands, at a net charge of 0, to M(IV), with a proton for each electron", "Reduction of Te(VI) with only water's ligands, at a net charge of q, to Te(IV), with a proton for each electron"], "method": {"solvent": "There are two models of the water, both inside a continuum. The fuller one gives each solute 12 explicit outer waters, beyond any that are bound to its centre. The other has no outer waters. The continuum has no hydrogen bonds, and hydrates small or highly charged ions too weakly, so without outer waters a reaction that neutralises charge is often too favourable by many powers of ten.", "structures": "The learned potential OrbMol-v2, with a cheap continuum and corrections from DFT, searched the number of bound waters, the donors, the protons' places, the shape and the conformation. The lowest forms were then relaxed in B3LYP-D4 by PySCF, in C-PCM water with SMD's radii, with def2-SVP on H to F, def2-TZVP on heavier atoms (less the main groups' f functions), and diffuse functions on N, chalcogens and halogens. They were ranked by their free energy in ωB97M-V, the main method, less 8 kJ/mol for each bound water, which is our estimate of its gain from outer waters. The lowest was given outer waters, as were any close second and any likely form with one or two more bound waters, which may last only among outer ones. The lowest of those was then taken, by that method and the potential's vibrations, or by DFT's own where those were in doubt. It's used in every method. The model with no outer waters uses the form from which that cluster was begun, which needn't be its own lowest. Except under its clusters, a species is described below as it is with no outer waters.", "outer_waters": "The learned potential searched about 250 arrangements of the outer waters on that form, and B3LYP-D4 relaxed the whole of the likeliest cluster in which the solute keeps its protons and ligands. Its vibrations are from one-sided differences of DFT's forces, less the potential's estimate of their anharmonic error. A solute X has the chemical potential of X(H₂O)₁₂, less that of (H₂O)₁₂ at a twelfth of the liquid's concentration. One minimum so stands for the liquid's many arrangements. Bound waters may come off as it relaxes, which leaves more than 12 outer ones, and those further ones are subtracted at water's own chemical potential. The solute's conformation isn't searched again among the waters, so it may keep an inner hydrogen bond that they would really open. A free ligand, or an ion with only water's ligands, usually has the mean of two or three independent searches. Any CCSD(T) value with outer waters is ωB97M-V's, plus what CCSD(T) changes in the reaction without them, in which each proton is for this counted as H₃O⁺ less H₂O. There is none if a species has another form among the waters.", "free_energies": "All methods share the terms for nuclear motion: a rigid rotor with B3LYP-D4's unscaled harmonic vibrations, from differences of its forces, with Grimme's free-rotor entropy for modes under about 100 cm⁻¹. Small imaginary wavenumbers, which waters' nearly free turns often give, count as real. The terms include the spin's multiplicity and the symmetry number, which for a complex and its clusters is that of its donors on the nearest ideal polyhedron, halved if it's chiral and its ligand isn't. A linear complex has the whole molecule's, if that is larger. Other forms, conformers and orbital degeneracy aren't counted. Solutes are at 1 mol/L, and water is the pure liquid.", "energies": "Final energies are single points by PySCF, in the def2-TZVPD basis with density fitting, in SMD's continuum of water at 25 °C, with SMD18's radii for Br and I and at least 2 Å for each metal. Elements past Kr have def2's scalar-relativistic core potentials, and there is no other relativity, no spin–orbit coupling and no counterpoise correction. The second continuum is C-PCM, with 1.2 times the van der Waals radii (1.32 Å for H, and at least 2.4 Å for metals) and no surface tensions. The values in a vacuum are on the same structures. There most ions with two or more negative charges don't bind their last electrons, which only the basis holds in. CCSD(T) is a composite estimate of its basis limit in a vacuum, with ωB97M-V's solvation energy added: Hartree–Fock in quadruple zeta, MP2's correlation extrapolated from triple and quadruple zeta (both by PySCF), and Psi4's DLPNO-CCSD(T) less its local MP2 in triple zeta, with its normal cut-offs, but for a tight one on pairs and looser ones on triples. The bases are jun-cc-pV(n+d)Z for H, B to F and Al to Cl, cc-pwCVnZ for the d block, and aug-cc-pwCVnZ less its highest diffuse shell for the heavier p block, with core potentials from Cu on. The d block's outer cores and the heavier p block's d shells are correlated, and other cores are frozen. On 14 small reactions of ours, the local approximation was 0.014 eV (0.6% of their mean size) from canonical CCSD(T) on average, and at most 0.04 eV (3%), and bound every complex a little too weakly.", "water": "With outer waters, a water molecule's chemical potential is the step from (H₂O)₁₂ to (H₂O)₁₃, by the means of about 16 searches of each. Without them, it's that of one molecule in the continuum, at 55.34 mol/L.", "electrons": "The electron is at the standard hydrogen electrode, with H₂ gas at 1 bar calculated in the same method.", "properties": "Charges, spins and Wiberg's bond orders are of ωB97M-V's orbitals in SMD, in intrinsic atomic orbitals that are built on the free atoms' Hartree–Fock orbitals. The frontier levels are that calculation's too, where the lowest empty one is often a diffuse state, and the dipole is about the centre of mass.", "tests": "Of 464 species that were searched again with twice the starts, 13 came out over 14 kJ/mol lower with outer waters, which is 2.5 powers of ten in a constant, and 13 as much higher. The largest fall was 25 kJ/mol. Of 925 searches of outer waters on ions that had several, 1 ended over 25 kJ/mol above their middle one, or the lower of two. Such a stray is left out, but wouldn't be noticed in a complex with a ligand, which nearly always has only one. In 189 reactions with no outer waters, ωB97M-V/def2-QZVPPD was 2.9 kJ/mol from the main method on average (4.2% of their free energies' mean size). In 189 reactions with no outer waters, ωB97M-V by Psi4 was 0.9 kJ/mol from the main method on average (1.3% of their free energies' mean size).", "runs": "The runs below include those on rival forms, whose warnings needn't apply to the forms that are used."}, "results": [{"model": "with 12 outer waters", "equation": "[Te(OH)₆] + 2 H⁺ + 2 e⁻ ⇌ [TeO(OH)₂(H₂O)₂] + H₂O", "known_error": "Against 76 potentials that were measured, or follow from measured constants, ωB97M-V's values with 12 outer waters were 0.20 V off on average (34% of their mean size), with a mean error of +0.12. The other methods' average misses were: PBE0-D3(BJ) 0.19, r²SCAN-D4 0.31, CCSD(T) 0.08 (on 12). Between like-charged cases that differ only in the ion or the ligand, the 104 changes were off by 35% of their measured mean size, and 96% of the 83 of 0.2 V or more had the right sign. Within one oxidation state, the 46 changes were off by 14% of their measured mean size, and 100% of the 35 of 0.2 V or more had the right sign. The check of ωB97M-V, whose marks were 0.3 V, 50% and 85%, was passed. For the 4 with this case's charges, the mean error was +0.08. For the 47 with only water's ligands, the mean error was +0.14, with a standard deviation of 0.27. Too few have this ion to give an error for those.", "scatter": "Independent searches of one solute's outer waters scatter by about 6 kJ/mol, which here is a standard deviation of about 0.03 in the value.", "standard potential against the hydrogen electrode, in V": {"ωB97M-V": 0.92, "PBE0-D3(BJ)": 0.98, "r²SCAN-D4": 0.82}, "agreement": "The 3 methods agree in sign, and span 0.16, or 17% of ωB97M-V's value. They share the structures and the model of the water, whose errors aren't in that spread."}, {"model": "with no outer waters", "equation": "[Te(OH)₆] + 2 H⁺ + 2 e⁻ ⇌ [TeO(OH)₂(H₂O)] + 2 H₂O", "known_error": "Against 76 potentials that were measured, or follow from measured constants, ωB97M-V's values with no outer waters were 0.47 V off on average (83% of their mean size), with a mean error of +0.43. The other methods' average misses were: PBE0-D3(BJ) 0.36, r²SCAN-D4 0.27, LC-ωPBE-D3(BJ) 0.44, CCSD(T) 0.29 (on 12). Between like-charged cases that differ only in the ion or the ligand, the 104 changes were off by 29% of their measured mean size, and 99% of the 83 of 0.2 V or more had the right sign. Within one oxidation state, the 46 changes were off by 18% of their measured mean size, and 100% of the 35 of 0.2 V or more had the right sign. The check of ωB97M-V, whose marks were 0.3 V, 50% and 85%, was missed. For the 4 with this case's charges, the mean error was +0.25. For the 47 with only water's ligands, the mean error was +0.43, with a standard deviation of 0.37. Too few have this ion to give an error for those.", "standard potential against the hydrogen electrode, in V": {"ωB97M-V": 1.01, "PBE0-D3(BJ)": 1.01, "r²SCAN-D4": 0.85, "LC-ωPBE-D3(BJ)": 0.95, "CCSD(T)": 1.04}, "agreement": "The 5 methods agree in sign, and span 0.19, or 19% of ωB97M-V's value. They share the structures and the model of the water, whose errors aren't in that spread.", "in_another_continuum": {"ωB97M-V in C-PCM": 0.9}}], "change_per_unit_of_pH_V": -0.059, "free_energy's_parts_kJ_per_mol, with H₂ as the reductant": {"ωB97M-V energy in a vacuum": -93.9, "ωB97M-V SMD solvation": -75.2, "B3LYP-D4 nuclear motion, with spin and symmetry": -25.7, "total with no outer waters": -194.9, "ωB97M-V change to the model with outer waters": 17.5, "total with 12 outer waters": -177.3}, "species": [{"species": "[Te(OH)₆]", "spin": "singlet", "coordination_number": 6, "shape": "octahedral", "bonds_to_the_centre": [{"donor": "OH", "B3LYP-D4_lengths_Å": [1.961, 1.962, 1.97, 1.971, 1.977, 1.979], "ωB97M-V_bond_orders": [0.62, 0.62, 0.61, 0.61, 0.6, 0.6]}], "ωB97M-V_charges_e": {"Te": 2.83, "OH, on average": -0.47}, "most_positive_proton": {"on": "O", "ωB97M-V_charge_e": 0.418, "B3LYP-D4_bond_length_Å": 0.975}, "ωB97M-V_levels_eV": {"highest filled": -11.533, "lowest empty": -0.443}, "ωB97M-V_dipole_D": 5.81, "ωB97M-V_SMD_solvation_energy_kJ_per_mol": -108.5, "CCSD_T1_diagnostic": 0.0145, "B3LYP-D4_zero_point_energy_kJ_per_mol": 211.6, "B3LYP-D4_symmetric_stretch_of_the_bonds_to_the_centre_cm⁻¹": 566, "symmetry_number": 24, "searched": {"relaxations by the learned potential": 264, "constitutions ranked by DFT": 8, "forms that DFT began to relax": 5}, "B3LYP-D4_harmonic_wavenumbers_cm⁻¹": "155 166 173 184 193 221 224 239 253 254 263 281 289 295 311 545 546 566 581 590 592 987 989 1003 1015 1039 1049 3722 3725 3726 3729 3735 3737", "B3LYP-D4_atoms_Å": "Te 0.000 0.000 0.000; O 0.000 -1.962 0.023; O 1.761 0.122 0.876; O -0.786 -0.222 1.783; O -1.747 -0.089 -0.907; O -0.253 1.961 0.053; O 0.980 0.055 -1.718; H 0.422 -2.291 -0.791; H 2.460 0.195 0.200; H -1.036 0.651 2.136; H -2.070 0.813 -1.090; H 0.567 2.387 0.364; H 0.346 0.103 -2.457", "its_clusters_with_outer_waters": [{"hydrogen_bonds_given_to_the_outer_waters": 6, "hydrogen_bonds_taken_from_them": 5, "ωB97M-V_charge_on_them_e": 0.19, "B3LYP-D4_bonds_to_the_centre_Å": {"OH": [1.944, 1.964, 1.965, 1.973, 1.98, 1.989]}, "ωB97M-V_chemical_potential_less_that_with_no_outer_waters_kJ_per_mol": 2.3}, {"hydrogen_bonds_given_to_the_outer_waters": 6, "hydrogen_bonds_taken_from_them": 5, "ωB97M-V_charge_on_them_e": 0.19, "B3LYP-D4_bonds_to_the_centre_Å": {"OH": [1.947, 1.953, 1.965, 1.976, 1.978, 1.985]}, "ωB97M-V_chemical_potential_less_that_with_no_outer_waters_kJ_per_mol": -0.2}, {"hydrogen_bonds_given_to_the_outer_waters": 6, "hydrogen_bonds_taken_from_them": 4, "ωB97M-V_charge_on_them_e": 0.23, "B3LYP-D4_bonds_to_the_centre_Å": {"OH": [1.95, 1.958, 1.963, 1.971, 1.972, 1.998]}, "ωB97M-V_chemical_potential_less_that_with_no_outer_waters_kJ_per_mol": 4.2}], "the_first_cluster's_B3LYP-D4_atoms_Å": "Te 0.000 0.000 0.000; O -0.356 -1.854 -0.463; O 1.765 -0.471 0.746; O -0.803 -0.379 1.751; O -1.806 0.344 -0.736; O 0.178 1.910 0.526; O 0.818 0.291 -1.763; H 0.486 -2.343 -0.700; H 2.494 0.084 0.357; H -0.616 0.354 2.391; H -2.147 1.216 -0.418; H 0.967 2.371 0.117; H 0.724 1.234 -2.116; O 3.022 -1.143 -2.477; H 2.278 -0.549 -2.210; H 3.795 -0.806 -1.999; O 3.853 1.123 0.064; H 4.606 0.829 -0.470; H 4.198 1.273 0.987; O 2.191 0.226 3.412; H 1.997 -0.108 2.507; H 1.443 0.832 3.589; O 1.815 -3.250 -1.209; H 2.360 -2.554 -1.658; H 2.336 -3.521 -0.439; O 4.488 1.487 2.658; H 3.652 1.097 3.026; H 4.466 2.423 2.909; O -2.283 0.739 -3.419; H -1.524 0.474 -3.960; H -2.036 0.485 -2.499; O 2.272 3.226 -0.511; H 2.971 2.539 -0.359; H 2.541 4.009 -0.008; O -1.909 3.429 -2.692; H -2.135 2.533 -3.032; H -2.138 3.386 -1.740; O -0.113 1.836 3.282; H -0.881 2.337 3.647; H 0.035 2.179 2.377; O -2.291 2.975 0.064; H -1.377 2.831 0.398; H -2.821 3.263 0.823; O 0.759 2.722 -2.773; H 1.278 3.138 -2.053; H -0.159 3.082 -2.702; O -2.283 3.181 4.334; H -3.126 2.824 4.012; H -2.308 4.120 4.089"}, {"species": "[TeO(OH)₂(H₂O)]", "spin": "singlet", "coordination_number": 4, "shape": "seesaw", "opposite_each_other": ["H₂O and OH"], "bonds_to_the_centre": [{"donor": "O", "B3LYP-D4_lengths_Å": [1.839], "ωB97M-V_bond_orders": [1.16]}, {"donor": "OH", "B3LYP-D4_lengths_Å": [1.991, 2.003], "ωB97M-V_bond_orders": [0.7, 0.67]}, {"donor": "H₂O", "B3LYP-D4_lengths_Å": [2.674], "ωB97M-V_bond_orders": [0.1]}], "ωB97M-V_charges_e": {"Te": 2.05, "OH, on average": -0.5, "O": -1.12, "H₂O": 0.07}, "most_positive_proton": {"on": "O", "ωB97M-V_charge_e": 0.423, "B3LYP-D4_bond_length_Å": 0.972}, "ωB97M-V_levels_eV": {"highest filled": -10.32, "lowest empty": 0.553}, "ωB97M-V_dipole_D": 5.35, "ωB97M-V_SMD_solvation_energy_kJ_per_mol": -122.1, "CCSD_T1_diagnostic": 0.0185, "B3LYP-D4_zero_point_energy_kJ_per_mol": 134.7, "symmetry_number": 0.5, "searched": {"relaxations by the learned potential": 264, "constitutions ranked by DFT": 13, "forms that DFT began to relax": 9}, "other_forms": [{"form": "[TeO(OH)₂]", "spin": "singlet", "shape": "trigonal pyramidal", "donors": {"OH": 2, "O": 1}, "free_energy_above_it_with_no_outer_waters_kJ_per_mol": {"ωB97M-V": -7.1, "PBE0-D3(BJ)": -7.2, "r²SCAN-D4": -5.8, "LC-ωPBE-D3(BJ)": -8.9}}, {"form": "[Te(OH)₄]", "spin": "singlet", "shape": "seesaw", "donors": {"OH": 4}, "free_energy_above_it_with_no_outer_waters_kJ_per_mol": {"ωB97M-V": 0.7, "PBE0-D3(BJ)": 0.6, "r²SCAN-D4": -2.0, "LC-ωPBE-D3(BJ)": 0.2}}], "B3LYP-D4_harmonic_wavenumbers_cm⁻¹": "83 90 118 122 156 197 224 248 260 352 401 512 540 776 908 954 1572 3708 3722 3749 3828", "B3LYP-D4_atoms_Å": "Te 0.000 0.000 0.000; O -0.844 -1.233 1.334; O 1.678 0.073 0.749; O -0.807 1.643 0.784; O 0.977 1.730 -1.789; H -0.334 1.884 1.603; H 0.245 2.097 -2.312; H -0.419 -1.145 2.207; H 1.354 2.496 -1.326", "forms_compared_with_outer_waters": {"about": "Each is from its own search, and as DFT left it. Their free energies are by ωB97M-V and the learned potential's vibrations, and are unsure by about 10 kJ/mol. ", "forms": [{"form": "[TeO(OH)₂(H₂O)₂]", "spin": "singlet", "shape": "square pyramidal", "free_energy_kJ_per_mol": 0}, {"form": "[Te(OH)₄(H₂O)]", "spin": "singlet", "shape": "square pyramidal", "donors": {"OH": 4, "H₂O": 1}, "free_energy_kJ_per_mol": 9}]}, "its_clusters_with_outer_waters": [{"its_form_in_this_cluster": {"form": "[TeO(OH)₂(H₂O)₂]", "spin": "singlet", "shape": "square pyramidal", "donors": {"OH": 2, "O": 1, "H₂O": 2}}, "hydrogen_bonds_given_to_the_outer_waters": 6, "hydrogen_bonds_taken_from_them": 5, "ωB97M-V_charge_on_them_e": -0.01, "B3LYP-D4_bonds_to_the_centre_Å": {"O": [1.881], "OH": [1.969, 2.017], "H₂O": [2.571, 2.774]}, "ωB97M-V_chemical_potential_less_that_with_no_outer_waters_kJ_per_mol": 10.4}, {"hydrogen_bonds_given_to_the_outer_waters": 4, "hydrogen_bonds_taken_from_them": 4, "ωB97M-V_charge_on_them_e": 0.01, "B3LYP-D4_bonds_to_the_centre_Å": {"O": [1.868], "OH": [1.957, 2.001], "H₂O": [2.515]}, "ωB97M-V_chemical_potential_less_that_with_no_outer_waters_kJ_per_mol": -7.3}], "the_first_cluster's_B3LYP-D4_atoms_Å": "Te 0.000 0.000 0.000; O -0.291 -1.176 1.553; O 1.828 -0.354 -0.262; O 0.326 1.583 1.207; O 0.399 1.767 -2.100; H 1.190 1.462 1.667; H -0.009 2.662 -1.969; H 0.501 -1.745 1.793; H 1.373 1.892 -2.057; O -0.356 -2.224 -1.238; H -0.481 -2.093 -2.216; H 0.496 -2.700 -1.138; O 2.952 0.793 1.939; H 3.518 1.519 1.594; H 2.691 0.285 1.129; O 4.223 2.842 0.530; H 5.186 2.922 0.465; H 3.928 2.407 -0.313; O 3.119 1.552 -1.586; H 3.679 1.182 -2.284; H 2.704 0.770 -1.119; O 2.259 -2.954 -0.499; H 2.230 -1.955 -0.467; H 3.033 -3.191 -1.031; O 0.132 4.275 0.853; H 0.184 3.294 0.971; H 1.072 4.586 0.862; O -0.791 4.177 -1.690; H -0.409 4.893 -2.221; H -0.461 4.330 -0.766; O 1.709 -2.844 2.230; H 2.057 -3.031 1.332; H 2.424 -2.344 2.692; O 2.745 5.120 0.911; H 3.321 4.333 0.747; H 2.945 5.732 0.186; O 3.601 -1.299 3.545; H 4.514 -1.582 3.386; H 3.484 -0.481 2.999; O -0.422 0.733 -4.469; H -0.081 1.137 -3.628; H 0.265 0.904 -5.130; O -0.795 -1.893 -3.889; H -0.627 -0.950 -4.147; H -0.174 -2.416 -4.418; O -1.286 5.458 2.893; H -0.760 5.014 2.183; H -0.958 5.071 3.718"}], "run_times": ["a search by a learned potential (OrbMol-v2, with a cheap continuum), with single points by B3LYP-D4 in C-PCM water in PySCF, 3 runs (3 to 13 atoms): 18 to 86 s each on 8 vCPUs (AMD EPYC).", "relaxation of the likeliest forms by B3LYP-D4 in C-PCM water, in PySCF, 2 runs (13 to 15 atoms): 167 to 243 s each on 8 vCPUs (AMD EPYC).", "a search by a learned potential (OrbMol-v2, with a cheap continuum), with single points and forces by B3LYP-D4 in C-PCM water in PySCF, 2 runs (13 to 15 atoms): 91 to 147 s each on 8 vCPUs (AMD EPYC, Intel Xeon).", "relaxation of the likeliest forms by B3LYP-D4 in C-PCM water, in PySCF, 2 runs (3 to 9 atoms): 17 to 169 s each on 4 vCPUs (AMD EPYC).", "vibrations by B3LYP-D4 in C-PCM water, in PySCF, 5 runs (2 to 9 atoms): 5 to 200 s each on 4 vCPUs (AMD EPYC, Intel Xeon).", "def2-TZVPD single points in PySCF, in four functionals in SMD water, and in ωB97M-V also in C-PCM and a vacuum, 12 runs (2 to 13 atoms): 5 to 299 s each on 4 vCPUs (AMD EPYC, Intel Xeon).", "vibrations by B3LYP-D4 in C-PCM water, in PySCF (13 atoms): 140 s on 16 vCPUs (AMD EPYC).", "a search of outer waters by a learned potential (OrbMol-v2, with a cheap continuum), 9 runs (45 to 49 atoms): 521 to 1,063 s each on 32 vCPUs (AMD EPYC, Intel Xeon).", "relaxation with outer waters by B3LYP-D4 in C-PCM water, in PySCF, 9 runs (45 to 49 atoms): 324 to 1,383 s each on 16 vCPUs (AMD EPYC, Intel Xeon).", "vibrations with outer waters by B3LYP-D4 in C-PCM water, in PySCF, 10 runs (48 to 49 atoms): 1,171 to 1,697 s each on 32 vCPUs (AMD EPYC).", "def2-TZVPD single points in PySCF, in three functionals in SMD water, 9 runs (45 to 49 atoms): 617 to 1,271 s each on 16 vCPUs (AMD EPYC).", "a search for forms with more bound waters by a learned potential (OrbMol-v2, with a cheap continuum), with single points by B3LYP-D4 in C-PCM water in PySCF (15 atoms): 74 s on 8 vCPUs (AMD EPYC).", "relaxation by B3LYP-D4 in C-PCM water, in PySCF (2 atoms): 17 s on 4 vCPUs (AMD EPYC)."]}